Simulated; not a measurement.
{"case": "Bi in place of Si at the interface of MoSi₂(001) on Si(110)", "method": "The results below are calculated by density functional theory, and not measured. Each follows the name of its functional. The learned potential PET-MAD relaxed 200 starting structures. From its lowest, undistorted sites and displacements of the best, r²SCAN in our DFT code (PAW, 500 eV, Gaussian smearing of 0.1 eV) relaxed 18 to 0.02 eV/Å on a shifted 3×3 k-mesh, and gave the listed sites' values on 6×5. The slab has a dipole correction. Its two ends are held, at the distance that PET-MAD's relaxation or else the clean cell gave, unless r²SCAN's stress across it was over 0.3 GPa and so reset that. HSE06, also in our DFT code, ran on the whole cell at r²SCAN's structures. Its value is its difference from r²SCAN on 4×3, added to r²SCAN's. Taking that on 3×3 instead moves the energies and shifts that are given by up to 0.03 eV. For 4 of HSE06's sites our DFT code warned that a state with a gap or unpaired electrons might lie lower, which wasn't pursued. Band edges are the bulk crystal's in the same functional, placed in the cell by the potential at its atoms. For the lower density, only each region's lowest site, and any undistorted rival of a distorted one, were relaxed again by r²SCAN in a wider cell, with spin where they had it and values on 3×3. The meshes leave a change of under about 0.03 eV between the densities unresolved. A site has spin only where a moment is given. Nothing has spin–orbit coupling.", "check_against_measurements": "This method failed its check against measurements: r²SCAN missed 14 segregation and partition energies at silicides and germanides by 0.46 eV (root mean square), against 0.28 eV for guessing zero, though nearly all of those rest on one study each and about half weren't at equilibrium. Its shifts at the lowest site missed 22 measured changes in the effective barrier, mostly at unknown densities of dopant, by 0.26 eV, against 0.29 eV for guessing no change, and had the right sign for only 11 of the 15 that were 0.1 eV or more. No measurement tested the segregation energy from the semiconductor's interior, which site is lowest, the barriers themselves, or any value in HSE06 or at the lower density.", "numerical_checks": "In 24 cases at contacts, r²SCAN single points in VASP came within 0.08 eV of our DFT code's for one segregation energy each and any shift, and a finer k-mesh moved those by up to 0.04 eV. A longer search found no lower site for that energy but for a form of Se in Si that only a dense sheet can take. A slab thinner by a fifth moved four dopants' energies at one contact by up to 0.07 eV from the semiconductor's interior and 0.13 eV from the metal's.", "limits": "This is one ordered interface at 0 K, with one dopant atom in each cell. It has no steps, dislocations, vacancies, clusters or second phases, which can dominate a real sample, and nothing tests whether so much of the dopant would dissolve.", "interface": "Calculated figures here are r²SCAN's, unless another method is named. MoSi₂ (C11b, space group I4/mmm, with a = 3.20 and c = 7.82 Å before straining) is laid with its (001) face on Si(110), and its [0 1 0] direction along the semiconductor's [1 −1 1]. The semiconductor has r²SCAN's own lattice, and the contact is strained to fit it, by −1.8% along that direction and +4.1% across it. That leaves it under a mean tension of 3.4 GPa, which a relaxed film lacks. That stress lowers a dopant's energy inside the contact by about 0.11 eV for each 5 Å³ that it adds, and does the opposite for one that shrinks the crystal. This orientation was picked because it fits a small cell, and needn't be the one in which a real film grows. The Si ends in a plane of 4 Si (a whole one has 6). The next plane has 3 Si, and the one over it 6 Mo. The bonds from the semiconductor to the contact, up to 1.2 times the sum of the covalent radii, are 12 Si–Mo of 2.51 to 2.69 Å and 6 Si–Si of 2.34 to 2.65 Å. The slab has 29 Å of the semiconductor under 16 Å of the contact. The contact's far face is held on the strained crystal's sites, and is bare. Hydrogen closes every bond of the semiconductor's far face. The learned potential PET-MAD searched over where each crystal ends and how the two lie, with single atoms of Mo and Si added or removed, and r²SCAN relaxed 5 of its lowest structures. The lowest of those was taken. Short anneals with that potential then found no lower arrangement of the same atoms. The search may have missed a lower structure, and kept only abrupt ones, so any mixing or further reaction of the two crystals is left out. The structure wasn't compared with a measured one.", "definitions": "The segregation energy is that of the cell with Bi on the lowest site found at the interface, less that with it on the lowest found in one side's interior, both in place of Si. It is negative where the dopant prefers the interface, which reaches from about 3.3 Å under the boundary to 3.4 Å over it. The boundary is the height at which Si, below, meets MoSi₂. The energies in sites count from that lowest site at the interface. Every cell is neutral and has one dopant, so in an interior too the dopants form a sheet. Its carriers can pass to the other side, 1 to 2 nm away, so that reference isn't a bulk crystal's at a set Fermi level. The shift is the doped cell's barrier for electrons less the clean cell's, from the electrostatic potential at the deep atoms of each side, so that it includes any band bending in the first 1 to 2 nm. The barrier for holes changes by as much the other way. A barrier lies between the Fermi level and a band edge of bulk Si, and is negative where the Fermi level is in that band. Bi was also tried in place of Mo or as an interstitial, with DFT only where the potential put that near the lowest. Sites that replace different atoms are compared at the chemical potentials that the crystals Si and MoSi₂ set.", "warnings": ["In r²SCAN the fit leaves MoSi₂ under a mean tension of 3.4 GPa, which can move a misfitting dopant's energy there by tenths of an eV from a relaxed film's.", "Some of these results are doubtful; see the notes after them."], "dopant_density_in_1e14_per_cm2": 1.59, "segregation_energy_eV": {"from the interior of Si": {"r2SCAN": -1.05, "HSE06": -1.15}, "from the interior of MoSi₂": {"r2SCAN": -2.86, "HSE06": -2.8}}, "electron_barrier_shift_eV": {"r2SCAN": -0.23, "HSE06": -0.26}, "lowest_site_at_the_interface": {"relaxed_in": "r2SCAN", "place": "the first atomic layer of Si", "sort": "in place of Si", "height_over_the_boundary_A": -0.4, "neighbours": "1 Si at 2.69 Å and 4 Mo at 2.89 to 3.02 Å", "replaces_atom": 101, "moved_off_that_site_A": 0.5}, "partition_energy_eV": {"inside MoSi₂ less inside Si": {"r2SCAN": 1.81, "HSE06": 1.65}}, "barriers_eV": {"r2SCAN": {"clean": {"for electrons": 0.54, "for holes": 0.24}, "doped": {"for electrons": 0.31, "for holes": 0.47}}, "HSE06": {"clean": {"for electrons": 0.7, "for holes": 0.45}, "doped": {"for electrons": 0.44, "for holes": 0.71}}}, "at_a_lower_density_in_r2SCAN": {"dopant_density_in_1e14_per_cm2": 0.8, "segregation_energy_eV": {"from the interior of Si": -1.01, "from the interior of MoSi₂": -2.86}, "electron_barrier_shift_eV": -0.12, "neighbours_at_the_interface": "1 Si at 2.68 Å and 4 Mo at 2.88 to 3.01 Å"}, "sites": [{"relaxed_in": "r2SCAN", "place": "the interior of Si", "sort": "in place of Si", "height_over_the_boundary_A": -15.7, "neighbours": "4 Si at 2.63 to 2.65 Å", "replaces_atom": 56, "counts_as_the_interface": false, "energy_eV": {"r2SCAN": 1.05, "HSE06": 1.15}, "raises_the_upper_ends_levels_against_the_lowers_by_eV": {"r2SCAN": 0.6}}, {"relaxed_in": "r2SCAN", "place": "the fifth atomic layer of Si", "sort": "in place of Si", "height_over_the_boundary_A": -8.0, "neighbours": "4 Si at 2.63 to 2.66 Å", "replaces_atom": 84, "counts_as_the_interface": false, "energy_eV": {"r2SCAN": 0.85}, "raises_the_upper_ends_levels_against_the_lowers_by_eV": {"r2SCAN": 0.54}}, {"relaxed_in": "r2SCAN", "place": "the second atomic layer of Si", "sort": "in place of Si", "height_over_the_boundary_A": -2.3, "neighbours": "4 Si at 2.64 to 2.67 Å", "replaces_atom": 89, "counts_as_the_interface": true, "energy_eV": {"r2SCAN": 0.16, "HSE06": 0.19}, "electron_barrier_shift_eV": {"r2SCAN": -0.33, "HSE06": -0.36}}, {"relaxed_in": "r2SCAN", "place": "the second atomic layer of Si", "sort": "in place of Si", "height_over_the_boundary_A": -2.3, "neighbours": "4 Si at 2.61 to 2.72 Å", "replaces_atom": 90, "counts_as_the_interface": true, "energy_eV": {"r2SCAN": 0.23}, "electron_barrier_shift_eV": {"r2SCAN": -0.31}}, {"relaxed_in": "r2SCAN", "place": "the first atomic layer of Si", "sort": "in place of Si", "height_over_the_boundary_A": -0.4, "neighbours": "1 Si at 2.69 Å and 4 Mo at 2.89 to 3.02 Å", "replaces_atom": 101, "moved_off_that_site_A": 0.5, "counts_as_the_interface": true, "energy_eV": {"r2SCAN": 0.0, "HSE06": 0.0}, "electron_barrier_shift_eV": {"r2SCAN": -0.23, "HSE06": -0.26}}, {"relaxed_in": "r2SCAN", "place": "the first atomic layer of MoSi₂", "sort": "in place of Si", "height_over_the_boundary_A": -0.2, "neighbours": "2 Si at 2.60 to 2.95 Å and 4 Mo at 2.75 to 3.02 Å", "replaces_atom": 91, "counts_as_the_interface": true, "energy_eV": {"r2SCAN": 0.53}, "electron_barrier_shift_eV": {"r2SCAN": -0.22}}, {"relaxed_in": "r2SCAN", "place": "the interior of MoSi₂", "sort": "in place of Si", "height_over_the_boundary_A": 7.9, "neighbours": "5 Mo at 2.71 to 2.74 Å and 5 Si at 2.76 to 2.78 Å", "replaces_atom": 162, "counts_as_the_interface": false, "energy_eV": {"r2SCAN": 2.86, "HSE06": 2.8}}], "change_in_an_electrons_potential_energy": {"about": "In r²SCAN, with the dopant on that lowest site: the median over the other atoms in slices of 4 Å, against the deep atoms of Si.", "height_over_the_boundary_A": [-29, -26, -22, -19, -15, -10, -6, -2, 2, 6, 11, 14], "eV": [0.0, 0.0, 0.0, 0.0, 0.0, 0.0, -0.01, 0.07, 0.23, 0.24, 0.23, 0.23]}, "structures": {"about": "Cartesian positions in Å, both relaxed in r²SCAN. The doped one has the lowest site at the interface, and began from PET-MAD's relaxed structure. Atoms count from 1.", "cell": [[3.8496, 5.4442, 0.0], [-7.6993, 5.4442, 0.0], [0.0, 0.0, 59.1566]], "boundary_z": 36.88, "held_atoms": [1, 2, 3, 4, 13, 14, 15, 16, 25, 26, 27, 28, 37, 38, 39, 40, 41, 42, 139, 140, 146, 147, 153, 154, 160, 161, 167, 168, 174, 175], "clean": ["Si -1.929 8.173 7.717", "Si -3.854 4.068 7.717", "Si -3.854 5.441 9.626", "Si -1.930 6.800 9.626", "Si -1.930 8.162 11.548", "Si -3.855 4.079 11.548", "Si -3.855 5.440 13.472", "Si -1.930 6.802 13.472", "Si -1.931 8.162 15.397", "Si -3.856 4.079 15.397", "Si -3.856 5.440 17.321", "Si -1.931 6.801 17.321", "Si 1.920 2.729 7.718", "Si -3.854 9.513 7.718", "Si 3.845 5.441 9.627", "Si -5.779 6.801 9.627", "Si 1.920 2.718 11.550", "Si -3.855 9.524 11.550", "Si 3.844 5.440 13.474", "Si -5.780 6.802 13.475", "Si 1.919 2.718 15.400", "Si -3.855 9.524 15.400", "Si 3.843 5.440 17.326", "Si -5.781 6.802 17.327", "Si -1.929 2.729 7.718", "Si -0.005 4.069 7.718", "Si -0.005 5.441 9.627", "Si 1.920 6.801 9.627", "Si -1.930 2.718 11.550", "Si -0.005 4.079 11.550", "Si -0.006 5.440 13.475", "Si 1.919 6.802 13.474", "Si -1.931 2.718 15.400", "Si -0.006 4.079 15.400", "Si -0.007 5.439 17.327", "Si 1.918 6.801 17.326", "H -1.929 7.306 6.500", "H -3.854 4.936 6.500", "H -5.779 7.306 6.501", "H -3.854 10.380 6.501", "H -1.928 1.861 6.502", "H -0.005 4.937 6.502", "Si -1.932 8.162 19.245", "Si -3.857 4.079 19.245", "Si -3.857 5.440 21.168", "Si -1.932 6.801 21.168", "Si -1.932 8.162 23.090", "Si -3.858 4.078 23.090", "Si -3.858 5.441 25.010", "Si -1.933 6.800 25.010", "Si -1.932 8.163 26.928", "Si -3.859 4.078 26.928", "Si 1.918 2.718 19.253", "Si -3.856 9.524 19.252", "Si 3.843 5.441 21.178", "Si -5.781 6.803 21.180", "Si 1.918 2.720 23.109", "Si -3.856 9.526 23.105", "Si 3.845 5.444 25.032", "Si -5.779 6.807 25.038", "Si 1.922 2.727 26.969", "Si -3.851 9.534 26.961", "Si -1.932 2.717 19.252", "Si -0.007 4.079 19.253", "Si -0.008 5.438 21.181", "Si 1.917 6.800 21.178", "Si -1.934 2.715 23.105", "Si -0.009 4.077 23.109", "Si -0.011 5.434 25.038", "Si 1.914 6.797 25.032", "Si -1.941 2.706 26.961", "Si -0.015 4.069 26.969", "Si -3.862 5.448 28.839", "Si -1.931 6.793 28.839", "Si -1.930 8.166 30.740", "Si -3.863 4.074 30.740", "Si -3.856 5.453 32.639", "Si -1.938 6.787 32.639", "Si -1.979 8.250 34.465", "Si -3.817 3.989 34.465", "Si -0.974 8.842 37.241", "Si -2.158 7.004 36.428", "Si 0.004 0.014 28.887", "Si -5.772 6.827 28.908", "Si 1.944 2.757 30.845", "Si -3.827 9.559 30.819", "Si 0.040 0.091 32.716", "Si -5.726 6.874 32.796", "Si 2.008 2.859 34.716", "Si -3.801 9.745 34.688", "Si -5.414 7.836 37.021", "Si -0.020 5.413 28.908", "Si 1.903 6.782 28.887", "Si -1.967 2.681 30.819", "Si -0.039 4.039 30.845", "Si -0.069 5.366 32.796", "Si 1.865 6.705 32.716", "Si -1.995 2.494 34.688", "Si -0.105 3.936 34.716", "Si -0.383 4.403 37.021", "Si -2.190 1.627 36.955", "Mo -5.230 5.653 38.334", "Si -5.141 5.675 40.923", "Si -2.899 6.119 39.509", "Mo -3.545 10.658 42.209", "Si -5.149 5.666 43.488", "Mo -2.556 3.829 38.359", "Si -2.568 3.867 40.921", "Si -0.334 4.302 39.590", "Mo -0.974 8.842 42.215", "Si -2.575 3.848 43.487", "Mo -0.003 2.035 38.322", "Si -0.007 2.038 40.911", "Si -5.464 7.937 39.590", "Mo 1.596 7.025 42.209", "Si -0.013 2.033 43.492", "Mo -3.242 8.410 38.359", "Si -3.230 8.372 40.921", "Si -0.974 8.842 39.658", "Mo -5.474 7.936 42.212", "Si -3.223 8.391 43.487", "Mo -0.568 6.586 38.334", "Si -0.657 6.564 40.923", "Si -2.225 1.585 39.587", "Mo -2.899 6.119 42.192", "Si -0.650 6.572 43.488", "Mo 1.905 4.759 38.322", "Si 1.908 4.757 40.911", "Si -3.573 10.654 39.587", "Mo -0.325 4.303 42.212", "Si 1.914 4.761 43.492", "Si -3.639 5.235 36.429", "Si -3.608 10.611 36.955", "Si -3.542 10.656 44.826", "Mo 1.913 4.758 46.110", "Si 1.913 4.757 48.728", "Si -3.541 10.656 47.395", "Mo -0.332 4.304 50.020", "Si -0.333 4.304 52.657", "Si 1.913 4.757 51.324", "Si -0.974 8.841 44.827", "Mo -3.220 8.387 46.106", "Si -3.220 8.387 48.728", "Si -0.974 8.841 47.394", "Mo -5.466 7.933 50.020", "Si -5.466 7.933 52.657", "Si -3.220 8.387 51.324", "Si 1.593 7.026 44.826", "Mo -0.654 6.573 46.106", "Si -0.654 6.573 48.728", "Si 1.592 7.026 47.395", "Mo -2.899 6.119 50.019", "Si -2.899 6.118 52.657", "Si -0.653 6.572 51.324", "Si -5.467 7.934 44.827", "Mo -0.012 2.036 46.110", "Si -0.012 2.036 48.728", "Si -5.465 7.934 47.395", "Mo 1.592 7.025 50.021", "Si 1.592 7.026 52.657", "Si -0.012 2.035 51.324", "Si -2.899 6.119 44.822", "Mo -5.144 5.665 46.106", "Si -5.145 5.665 48.728", "Si -2.899 6.119 47.393", "Mo -3.541 10.656 50.021", "Si -3.541 10.655 52.657", "Si -5.145 5.665 51.324", "Si -0.331 4.304 44.827", "Mo -2.578 3.851 46.106", "Si -2.578 3.850 48.728", "Si -0.333 4.304 47.395", "Mo -0.974 8.841 50.018", "Si -0.974 8.841 52.657", "Si -2.578 3.850 51.324"], "doped": ["Si -1.929 8.173 7.598", "Si -3.854 4.068 7.598", "Si -3.854 5.441 9.507", "Si -1.930 6.800 9.507", "Si -1.925 8.171 11.427", "Si -3.850 4.089 11.433", "Si -3.846 5.460 13.353", "Si -1.921 6.821 13.356", "Si -1.917 8.192 15.278", "Si -3.842 4.109 15.281", "Si -3.839 5.480 17.203", "Si -1.914 6.841 17.206", "Si 1.920 2.729 7.599", "Si -3.854 9.513 7.599", "Si 3.845 5.441 9.508", "Si -5.779 6.801 9.508", "Si 1.925 2.727 11.429", "Si -3.850 9.533 11.434", "Si 3.853 5.460 13.355", "Si -5.771 6.822 13.359", "Si 1.932 2.747 15.282", "Si -3.842 9.554 15.285", "Si 3.861 5.479 17.208", "Si -5.763 6.842 17.212", "Si -1.929 2.729 7.599", "Si -0.005 4.069 7.599", "Si -0.005 5.441 9.508", "Si 1.920 6.801 9.508", "Si -1.925 2.727 11.429", "Si 0.000 4.089 11.434", "Si 0.004 5.460 13.355", "Si 1.929 6.822 13.357", "Si -1.918 2.747 15.279", "Si 0.008 4.109 15.284", "Si 0.011 5.479 17.207", "Si 1.936 6.841 17.208", "H -1.929 7.306 6.381", "H -3.854 4.936 6.381", "H -5.779 7.306 6.382", "H -3.854 10.380 6.382", "H -1.928 1.861 6.383", "H -0.005 4.937 6.383", "Si -1.910 8.211 19.127", "Si -3.835 4.129 19.130", "Si -3.832 5.500 21.051", "Si -1.907 6.860 21.055", "Si -1.903 8.230 22.974", "Si -3.829 4.148 22.976", "Si -3.826 5.520 24.894", "Si -1.900 6.878 24.899", "Si -1.897 8.249 26.815", "Si -3.824 4.167 26.815", "Si 1.939 2.767 19.136", "Si -3.834 9.573 19.139", "Si 3.868 5.499 21.063", "Si -5.756 6.862 21.068", "Si 1.947 2.788 22.994", "Si -3.826 9.594 22.995", "Si 3.878 5.521 24.921", "Si -5.747 6.886 24.929", "Si 1.957 2.813 26.860", "Si -3.815 9.619 26.858", "Si -1.910 2.767 19.129", "Si 0.015 4.129 19.138", "Si 0.018 5.498 21.062", "Si 1.943 6.860 21.057", "Si -1.904 2.785 22.977", "Si 0.021 4.147 22.994", "Si 0.023 5.514 24.920", "Si 1.948 6.876 24.902", "Si -1.902 2.801 26.818", "Si 0.025 4.161 26.856", "Si -3.824 5.544 28.728", "Si -1.893 6.892 28.734", "Si -1.886 8.265 30.638", "Si -3.827 4.182 30.634", "Si -3.833 5.593 32.515", "Si -1.895 6.901 32.547", "Si -1.930 8.321 34.401", "Si -3.844 4.176 34.355", "Si -1.005 8.858 37.246", "Si -2.203 7.079 36.374", "Si 0.045 0.102 28.789", "Si -5.736 6.922 28.806", "Si 1.976 2.860 30.744", "Si -3.786 9.654 30.735", "Si 0.092 0.162 32.660", "Si -5.705 6.993 32.702", "Si 2.064 2.905 34.679", "Si -3.755 9.798 34.651", "Si -5.406 7.829 37.001", "Si 0.022 5.522 28.791", "Si 1.951 6.880 28.733", "Si -1.912 2.806 30.636", "Si 0.014 4.164 30.740", "Si -0.007 5.502 32.701", "Si 1.938 6.804 32.492", "Si -1.915 2.878 34.214", "Si 0.018 4.103 34.671", "Si -0.389 4.331 37.046", "Bi -2.212 1.451 36.480", "Mo -5.208 5.647 38.331", "Si -5.140 5.656 40.920", "Si -2.897 6.086 39.503", "Mo -3.545 10.637 42.211", "Si -5.149 5.648 43.488", "Mo -2.570 3.801 38.335", "Si -2.573 3.841 40.914", "Si -0.334 4.281 39.593", "Mo -0.976 8.820 42.210", "Si -2.578 3.828 43.484", "Mo -0.002 1.997 38.321", "Si -0.013 2.011 40.908", "Si -5.482 7.925 39.594", "Mo 1.592 7.002 42.200", "Si -0.016 2.014 43.490", "Mo -3.246 8.390 38.359", "Si -3.235 8.347 40.923", "Si -0.976 8.815 39.657", "Mo -5.476 7.910 42.221", "Si -3.226 8.369 43.487", "Mo -0.604 6.567 38.318", "Si -0.662 6.540 40.916", "Si -2.240 1.546 39.570", "Mo -2.900 6.098 42.193", "Si -0.651 6.552 43.485", "Mo 1.904 4.697 38.343", "Si 1.905 4.730 40.913", "Si -3.563 10.625 39.593", "Mo -0.333 4.280 42.208", "Si 1.913 4.740 43.490", "Si -3.598 5.223 36.428", "Si -3.543 10.552 36.972", "Si -3.543 10.640 44.826", "Mo 1.911 4.744 46.110", "Si 1.912 4.750 48.728", "Si -3.542 10.644 47.395", "Mo -0.333 4.298 50.020", "Si -0.333 4.304 52.657", "Si 1.913 4.757 51.324", "Si -0.976 8.825 44.826", "Mo -3.221 8.374 46.107", "Si -3.221 8.379 48.728", "Si -0.975 8.829 47.394", "Mo -5.466 7.928 50.020", "Si -5.466 7.933 52.657", "Si -3.220 8.387 51.324", "Si 1.590 7.010 44.823", "Mo -0.655 6.558 46.105", "Si -0.655 6.565 48.728", "Si 1.591 7.014 47.394", "Mo -2.899 6.113 50.019", "Si -2.899 6.118 52.657", "Si -0.653 6.572 51.324", "Si -5.469 7.918 44.826", "Mo -0.014 2.022 46.110", "Si -0.013 2.028 48.728", "Si -5.467 7.923 47.394", "Mo 1.592 7.020 50.020", "Si 1.592 7.026 52.657", "Si -0.012 2.035 51.324", "Si -2.901 6.102 44.820", "Mo -5.146 5.651 46.107", "Si -5.145 5.658 48.728", "Si -2.900 6.108 47.392", "Mo -3.542 10.650 50.022", "Si -3.541 10.655 52.657", "Si -5.145 5.665 51.324", "Si -0.334 4.287 44.825", "Mo -2.579 3.837 46.104", "Si -2.579 3.843 48.728", "Si -0.334 4.293 47.394", "Mo -0.974 8.835 50.018", "Si -0.974 8.841 52.657", "Si -2.578 3.850 51.324"]}, "notes_on_the_results": {"warnings": ["In r²SCAN a site about halfway to the interior of Si differs from the like site there by −0.20 eV, so that reference depends on its depth or its neighbours."]}, "run_times": ["r²SCAN relaxation in our DFT code, 25 runs (175 to 350 atoms): 150 to 625 s each on 16 vCPUs (AMD EPYC).", "search of the dopant's sites with the learned potential PET-MAD (175 atoms): 691 s on 16 vCPUs (AMD EPYC).", "r²SCAN single point in our DFT code, 20 runs (175 atoms): 91 to 680 s each on 16 vCPUs (AMD EPYC).", "HSE06 single point in our DFT code, 10 runs (175 atoms): 222 to 449 s each on 32 vCPUs (AMD EPYC).", "r²SCAN single point in our DFT code, 5 runs (350 atoms): 245 to 430 s each on 32 vCPUs (AMD EPYC).", "r²SCAN band edges of a bulk crystal in our DFT code, 2 runs (2 atoms): 5 s each on 16 vCPUs (AMD EPYC).", "HSE06 band edges of a bulk crystal in our DFT code (2 atoms): 7 s on 16 vCPUs (AMD EPYC)."]}